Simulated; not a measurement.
{"material": "amorphous Hf₆₇Si₁₄Ba₁₃Al₆ oxide", "nominal_atomic_percent": {"Al": 2.11, "Ba": 4.58, "Hf": 23.59, "O": 64.79, "Si": 4.93}, "how_its_cells_were_made": "The learned potential PET-MAD-S 1.6 cooled 6 melts of about 100 atoms (starting temperature 4000 to 4500 K) at 89 to 99 K/ps, with its pressure corrected to DFT's, to 45% of their starting temperature, and then to 300 K in a few ps. VASP, in r²SCAN+rVV10 without spin, then relaxed each glass's atoms and volume at 0 K. Springs kept the hot anions from pairing. So fast a quench leaves more disorder than a real glass has, and the composition may really crystallise or unmix.", "cell": "Number 6 of 6. One cell's values scatter about the glass's.", "atoms_in_the_cell": {"Al": 2, "Ba": 5, "Hf": 23, "O": 64, "Si": 5}, "structure": {"method": "A learned potential's quench, last relaxed in r²SCAN+rVV10 by our DFT code.", "cubic_cell_side_angstrom": 11.148, "positions_angstrom": {"Al": [[9.45, 7.8, 2.06], [7.52, 0.58, 9.56]], "Ba": [[4.19, 10.2, 9.82], [1.69, 5.13, 2.1], [2.62, 1.24, 6.56], [10.87, 6.89, 9.75], [6.76, 5.68, 7.01]], "Hf": [[5.21, 2.83, 3.76], [8.63, 9.17, 5.52], [2.9, 4.9, 9.04], [8.91, 10.63, 0.8], [7.92, 0.94, 3.86], [2.19, 6.56, 5.94], [4.71, 8.79, 5.39], [4.69, 5.95, 4.03], [0.96, 10.03, 0.74], [6.65, 7.62, 10.9], [1.05, 9.52, 4.44], [10.82, 1.86, 1.6], [1.7, 2.48, 10.42], [9.1, 3.11, 9.68], [7.57, 8.99, 8.42], [10.59, 3.44, 4.63], [5.53, 3.13, 9.25], [6.23, 1.58, 1.02], [6.35, 9.12, 2.65], [9.79, 0.63, 6.8], [3.35, 8.66, 1.82], [2.57, 1.1, 2.78], [6.09, 0.6, 6.63]], "O": [[11.03, 2.41, 6.49], [0.44, 7.34, 5.14], [4.62, 10.52, 6.36], [5.87, 1.21, 10.16], [9.15, 2.11, 4.92], [10.44, 10.29, 5.25], [8.72, 1.37, 8.39], [1.99, 6.25, 7.91], [4.53, 1.67, 2.02], [8.23, 7.44, 9.59], [8.23, 1.53, 10.98], [2.62, 8.54, 5.37], [0.7, 2.59, 3.46], [9.5, 7.91, 3.82], [2.94, 10.69, 1.42], [2.3, 8.47, 0.18], [10.58, 0.29, 0.21], [3.56, 2.98, 9.84], [10.04, 6.25, 1.53], [9.0, 4.65, 10.95], [3.65, 6.84, 2.52], [5.28, 8.75, 0.91], [6.12, 3.5, 0.22], [5.22, 2.11, 7.52], [1.8, 4.85, 10.65], [6.61, 10.8, 8.32], [1.64, 3.4, 8.23], [0.71, 0.24, 2.33], [9.89, 3.67, 2.18], [10.24, 9.1, 1.24], [0.61, 4.71, 6.08], [7.97, 0.11, 5.89], [4.35, 6.84, 5.96], [5.8, 8.28, 9.27], [2.36, 10.08, 8.08], [9.17, 9.73, 7.45], [1.82, 2.37, 1.21], [9.89, 5.31, 4.33], [4.83, 4.94, 8.64], [7.38, 3.74, 8.82], [5.72, 6.01, 0.24], [7.97, 10.1, 10.24], [7.04, 2.41, 2.69], [6.01, 7.56, 4.02], [6.79, 8.67, 6.47], [3.38, 2.35, 4.23], [5.06, 4.55, 2.4], [10.88, 2.73, 10.74], [7.74, 9.96, 3.85], [6.91, 10.93, 1.67], [10.26, 4.18, 8.34], [0.22, 0.33, 7.96], [2.19, 11.08, 4.45], [7.59, 5.14, 1.9], [1.4, 8.8, 2.64], [9.12, 7.18, 6.17], [1.76, 0.46, 10.11], [7.83, 8.2, 1.46], [4.57, 9.58, 3.5], [2.79, 5.36, 4.52], [0.34, 9.46, 9.85], [5.65, 4.41, 4.94], [9.27, 0.78, 2.38], [6.05, 1.29, 4.72]], "Si": [[10.06, 6.78, 4.92], [1.1, 10.54, 8.93], [6.14, 4.79, 1.2], [9.13, 4.88, 1.39], [0.31, 3.76, 7.36]]}}, "density": {"method": "The volume that VASP's r²SCAN+rVV10 gave after the learned potential's quench.", "known_error": "It was 4% from the measured density (root mean square) in 45 oxide glasses and dense films.", "g_per_cm3": 7.2}, "thermal_conductivity": {"method": "Calculated by the harmonic theory of Allen and Feldman, in r²SCAN+rVV10 without spin, by our plane-wave PAW DFT code. That relaxed the cell's atoms again at its volume, to 0.003 eV/Å, and found its force constants by perturbation theory, at 500 eV and Γ. They were interpolated to 4×4×4 wavevectors, with the long-ranged forces of the Born charges. A mode's diffusivity sums its couplings to the others by the heat flux, and we gave that sum's delta function a Gaussian's standard deviation of 1.1 meV, which is four spacings of the lower half of the modes. The modes have Bose–Einstein statistics, and the structure is frozen at every temperature. Anharmonicity, the long free paths of sound waves, any electrons' heat and a film's interfaces are left out.", "known_error": "It usually reads low, and it failed its check on films. For about 55 bulk oxide glasses at room temperature, it gave a median 0.8 of the measured value, and 0.65 to 1.1 for eight in ten. About a quarter of those were measured as diffusivities, which we multiplied by our own heat capacities. For 19 oxide and nitride films the median was 0.8 too, but that range was 0.5 to 1.6, and it predicted the changes between one laboratory's films no better than assuming none. In–Zn and In–Ga–Zn oxides read 0.45 to 0.75, and no oxide of Hf or Zr could be checked. Other temperatures are nearly unchecked, and the cold values can be much lower still, as Si₃N₄'s was at 100 K.", "at_300_k_w_per_m_k": 0.598, "along_x_y_and_z_at_300_k_w_per_m_k": [0.633, 0.561, 0.599], "by_temperature_w_per_m_k": {"100 K": 0.318, "150 K": 0.42, "200 K": 0.498, "250 K": 0.556, "300 K": 0.598, "400 K": 0.651, "500 K": 0.682, "600 K": 0.7}}, "dielectric_response": {"method": "Perturbation theory in r²SCAN+rVV10 by our DFT code, on a shifted 2×2×2 mesh, with the ions' part from the harmonic modes at Γ. One soft mode can dominate that part in a cell.", "known_error": "These weren't themselves checked against measurements. In 356 oxide cells both constants were a median 2% above those of a method in VASP, whose static constant erred by about 25% against measured oxides. That one was 1.6 to 1.8 times too high for five of nine films with much La or Zr, and only 0.4 to 0.6 of the four highest measured constants, those of Nb₂O₅, SrTa₂O₆, LaLuO₃ and a bismuth borate.", "electronic_dielectric_constant": 3.61, "static_dielectric_constant": 14.4, "mean_born_charges_e": {"Al": 2.81, "Ba": 2.81, "Hf": 4.67, "O": -2.25, "Si": 3.41}}, "run_times": ["r²SCAN+rVV10 relaxation, perturbation theory with a field and Allen–Feldman sums in our DFT code (99 atoms): 763 s on 16 vCPUs (AMD EPYC)."]}